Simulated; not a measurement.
{"kind": "the pinning of a ferroelectric domain wall by a point defect", "material": "ZnO", "phase": "wurtzite (P6₃mc), whose non-polar parent has flat hexagonal layers. That phase is assumed, and needn't be the stable one, nor switch in practice", "condition": "on its own relaxed lattice", "wall": "180° wall on (10-10), the zigzag inversion boundary IDB*", "defect": "a vacancy of O, with a charge of +2", "site": "at (0.667, 0.333, 0) of the non-polar parent's cell", "method": "Plane-wave PAW DFT at 0 K, with no applied field and no zero-point energy, in our DFT code, whose builds are named with the runs below. The main method is r²SCAN+rVV10, on whose forces the structures were relaxed. The periodic cell has 432 sites and two walls, and is 25 Å long. Its vectors are held at the clean cell's, midway through a step. The defect repeats every 12.9 Å along the wall, one to 201 Å², and every energy is for that area. A uniform background balances its charge, with no correction. Its images make a charged sheet, whose field can attract a wall that is more polarisable than a domain. One wall was put at 4 places, 2.8 Å apart. At each, the defect began on its own site, wherever the switching had carried that, and its diffusion wasn't searched. Deep in a domain the defect lies 7.5 Å or more from either wall. Each time DFT relaxed it, the learned potential PET-MAD then relaxed 11 shaken copies, and DFT tried the lowest other forms that it found, and those from the wall's other places, if any. A wall's stated distance leaves out any slide or lean of under a fifth of a step. At its lowest place, the host's moves and any empty site count from a clean cell whose wall lies only about there, which can shift them by 0.1 Å or more. A climbing elastic band joins each place to the next. It began on the clean wall's path, and on another too where PET-MAD found a lower one from other orders of the moving rows. The wall was held flat, so that all the rows of atoms in one plane reverse together, and PET-MAD proposed the band's steps. A wall that moves row by row meets lower barriers. The values in r²SCAN, PBEsol, LDA and HSE06 are single points on the main method's structures, stretched to each one's own lattice, which tend to agree better than separate relaxations would. Our DFT code's energies are on a shifted 2×2×1 k-mesh, at a cutoff of 540 eV (510 in HSE06). Its search for lower electronic states was on for each of those points, which were closed shells, without spin.", "numerical_checks": "For 55 cases in AlN, GaN and ZnO, a cell of 1.5 or 2 times the area, with longer columns, changed 54 bindings by 0.012 eV on average (7% of their mean size, and 0.15 eV at most, though some under 0.04 eV rose by half or more), and one by 0.22 eV, or 46% (GaN's N vacancy with a charge of +3, which took another form in the wider cell). But the barrier through the defect, less the clean wall's, fell in 46 of the 47 that have one, on average by about 100% of its mean size, and in nine enough to change its sign. For three defects in PbTiO₃, at 2.25 times the area, those two changes were 27% and 87%. For six at HfO₂'s Pbca wall, at twice the area, they were 7% and 104%, and for a charged vacancy the second changed sign. At another of HfO₂'s (010) walls three bindings fell by 8 to 38%, most for a charged vacancy that had held the wall partway through a step. So barriers, and such bindings, hold only for the cell that is named. Other walls of fluorites, and the niobates, hadn't been compared so. In 16 cases VASP's bindings on the same structures differed by 4% on average. Three times as many shaken copies changed none of 15 defects in AlN, HfO₂ and PbTiO₃ by over 1 meV, but shakes can miss a lower form altogether. Only fluorites can have had such starts, and the method says if they did. ", "series": ["The 180° wall on (10-10), the zigzag inversion boundary IDB*, in ZnO, on its own relaxed lattice, with a defect at (0.667, 0.333, 0) of the non-polar parent's cell, in a supercell of 432 sites, changing the defect", "The 180° wall on (10-10), the zigzag inversion boundary IDB*, in ZnO, with a vacancy of O, with a charge of +2, at (0.667, 0.333, 0) of the non-polar parent's cell, changing the cell's width"], "lab_check": "No measured barrier or binding energy was found, nor any directly measured wall energy, so those are unchecked. The main method met five of six marks on walls' structure and gap, which were set beforehand. At GaN's (10-10) wall one domain's Ga layers lie 7.5 pm along c from the other's N layers, against a measured 8 ± 1 (7% less), and the wall expands by 4.7 pm, against 0 ± 4, which is the miss (1.7% of the planes' spacing; Labat et al., doi:10.1021/acsnano.5b03857). That plane is lower than (11-20), as is seen. The gap there is unchanged within 0.4%, where luminescence suggests a fall of 0.55% (arXiv:1607.04036). That met its mark only barely, so small changes of a gap shouldn't be trusted. In GaN with 31% Sc, the steps between facing columns are 2% larger for the metals, and 15% smaller for N, than those imaged in a film that its authors modelled at that share (arXiv:2312.08645).", "frame": "The wall lies in the xy plane, with the domain A above it and B below, and a step moves it upwards, so that B grows. From the non-polar parent, A's cations are shifted against its anions towards +x, and B's towards −x, and at a 90° wall both towards +z as well. A row is a line of atoms along x.", "meanings": "The binding energy is how far the lowest of the wall's places lies below the defect deep in the domain that it prefers. It's about zero or negative for a defect that repels the wall. The highest climb is the largest rise from any place to a later one as the wall passes, where steps beyond those calculated are taken to have the clean barrier.", "binding_energy_eV": {"r²SCAN+rVV10": 0.29, "r²SCAN": 0.27, "PBEsol": 0.257, "LDA": 0.287, "HSE06": 0.251}, "energy_deep_in_B_less_that_deep_in_A_eV": {"r²SCAN+rVV10": -0.001, "r²SCAN": -0.002, "PBEsol": -0.002, "LDA": -0.002, "HSE06": -0.002}, "clean_wall's_barrier_eV": {"r²SCAN+rVV10": 2.947, "r²SCAN": 2.891, "PBEsol": 2.845, "LDA": 3.099, "HSE06": 2.872}, "barrier_of_the_step_through_the_defect_upwards_and_downwards_eV": {"r²SCAN+rVV10": [2.11, 2.592], "r²SCAN": [2.076, 2.551], "PBEsol": [2.04, 2.488], "LDA": [2.227, 2.713], "HSE06": [2.058, 2.553]}, "highest_climb_to_pass_the_defect_upwards_and_downwards_eV": {"r²SCAN+rVV10": [3.242, 3.238], "r²SCAN": [3.172, 3.163], "PBEsol": [3.106, 3.104], "LDA": [3.394, 3.388], "HSE06": [3.15, 3.126]}, "agreement": "The methods agree on the sign of the defect's binding energy to the wall, and span 13% of the largest value. The methods agree on the sign of the barrier of the step through the defect, as the mean of its two directions, less the clean wall's, and span 10% of the largest value. The methods agree on the sign of the highest climb to pass the defect, in the harder direction, less the clean wall's barrier, and span 12% of the largest value.", "as_the_wall_passes": {"states": ["defect deep in A", "wall 4.7 Å below the defect", "top of band 1", "wall 1.9 Å below the defect", "top of band 2", "wall 0.9 Å above the defect", "top of band 3", "wall 3.7 Å above the defect", "defect deep in B"], "energies_eV": {"r²SCAN+rVV10": [0.0, 0.035, 2.87, 0.191, 2.301, -0.291, 2.951, -0.079, -0.001], "r²SCAN": [0.0, 0.036, 2.813, 0.203, 2.279, -0.272, 2.9, -0.082, -0.002], "PBEsol": [0.0, 0.033, 2.768, 0.189, 2.229, -0.259, 2.848, -0.077, -0.002], "LDA": [0.0, 0.035, 3.017, 0.198, 2.425, -0.289, 3.105, -0.078, -0.002], "HSE06": [0.0, 0.038, 2.79, 0.241, 2.299, -0.254, 2.896, -0.089, -0.002]}}, "in_r²SCAN+rVV10": {"clean_wall_energy_mJ_per_m2": 185, "single_domain": {"lattice_Å": {"a": 3.226, "c": 5.195}, "change_of_polarisation_as_the_wall_passes_by_Berry_phases_µC_per_cm2": 170.3}, "deep_in_A": {"a vacancy of O": {"distances_of_the_nearest_counter_ions_from_the_empty_site_Å": [2.42, 2.42, 2.44, 2.45, 3.28]}, "furthest_move_of_a_host_atom": "Zn, by 0.49 Å"}, "deep_in_B": {"a vacancy of O": {"distances_of_the_nearest_counter_ions_from_the_empty_site_Å": [2.42, 2.42, 2.43, 2.45, 3.28]}, "furthest_move_of_a_host_atom": "Zn, by 0.49 Å"}, "at_the_lowest_of_the_wall's_places": {"a vacancy of O": {"distances_of_the_nearest_counter_ions_from_the_empty_site_Å": [2.36, 2.38, 2.38, 2.67, 3.21]}, "furthest_move_of_a_host_atom": "Zn, by 0.66 Å"}}, "from_the_last_filled_level_to_the_first_empty_one_on_the_k-mesh_deep_in_A_deep_in_B_and_at_the_lowest_place_eV": {"about": "The charged sheet bends the bands across this cell, which can narrow these by 1 eV or more, and in a squat cell its images can widen them. So they're neither the crystal's gap nor a lone defect's level.", "r²SCAN+rVV10": [1.42, 1.42, 1.43], "HSE06": [2.6, 2.6, 2.62], "with_the_walls_and_no_defect": {"r²SCAN+rVV10": 1.68, "HSE06": 2.93}}, "structure_in_r²SCAN+rVV10": {"about": "The atoms within 3.9 Å of the defect at the lowest of the wall's places, in Å from it.", "atoms": ["Zn 0.204 -0.001 2.356", "Zn -0.724 1.958 -1.133", "Zn -0.724 -1.959 -1.133", "Zn 2.671 -0.001 0.099", "O 2.066 -0.001 1.918", "O -2.578 1.606 -0.930", "O -2.578 -1.608 -0.930", "Zn -3.206 -0.001 -0.020", "O 2.627 1.621 -0.922", "O 2.627 -1.622 -0.922", "O 0.024 3.228 0.017", "O 0.024 -3.229 0.017", "O 0.036 1.599 -2.813", "O 0.036 -1.600 -2.812", "O -0.555 1.630 2.882", "O -0.555 -1.632 2.882", "O -3.109 -0.001 1.929", "Zn 2.022 1.605 -2.800", "Zn 2.022 -1.606 -2.800", "Zn 0.056 3.250 1.990", "Zn 0.056 -3.253 1.990", "Zn -0.632 0.000 -3.763", "Zn 2.068 3.236 0.001", "Zn 2.068 -3.238 0.001"]}, "run_times": ["r²SCAN+rVV10 relaxation of the unit cell in our DFT code, with starts or steps proposed by the learned potential PET-MAD, and its Berry phases (4 atoms): 22 s on 8 vCPUs (AMD EPYC).", "r²SCAN+rVV10 relaxations and elastic bands of a clean wall in our DFT code, with starts or steps proposed by the learned potential PET-MAD (36 atoms): 310 s on 8 vCPUs (AMD EPYC).", "r²SCAN+rVV10 single points in our DFT code, with a search for lower electronic states (36 atoms): 49 s on 8 vCPUs (AMD EPYC).", "r²SCAN+rVV10 relaxations and elastic bands of the clean wall in the defect's cell, in our DFT code, with starts or steps proposed by the learned potential PET-MAD (432 atoms): 11,341 s on 32 vCPUs (AMD EPYC).", "r²SCAN+rVV10 relaxations of the defect with the wall at one place, in our DFT code, with starts or steps proposed by the learned potential PET-MAD, 6 runs (431 atoms): 785 to 957 s each on 32 vCPUs (AMD EPYC).", "r²SCAN+rVV10 relaxations in our DFT code, where the defect's forms at the wall's places differed, from each other's (431 atoms): 2,222 s on 32 vCPUs (AMD EPYC).", "r²SCAN+rVV10 elastic bands of one step of the wall, in our DFT code, with starts or steps proposed by the learned potential PET-MAD, 3 runs (431 atoms): 3,828 to 7,174 s each on 32 vCPUs (AMD EPYC).", "r²SCAN+rVV10 single points in our DFT code, with a search for lower electronic states, 2 runs (431 to 432 atoms): 952 to 1,667 s each on 32 vCPUs (AMD EPYC, Intel Xeon).", "r²SCAN relaxation of the unit cell in our DFT code, with starts or steps proposed by the learned potential PET-MAD, and its Berry phases (4 atoms): 23 s on 8 vCPUs (AMD EPYC).", "r²SCAN single points in our DFT code, with a search for lower electronic states, 2 runs (431 to 432 atoms): 1,033 to 2,615 s each on 32 vCPUs (AMD EPYC, Intel Xeon).", "PBEsol relaxation of the unit cell in our DFT code, with starts or steps proposed by the learned potential PET-MAD, and its Berry phases (4 atoms): 19 s on 8 vCPUs (AMD EPYC).", "PBEsol single points in our DFT code, with a search for lower electronic states, 2 runs (431 to 432 atoms): 885 to 1,868 s each on 32 vCPUs (AMD EPYC).", "LDA relaxation of the unit cell in our DFT code, with starts or steps proposed by the learned potential PET-MAD, and its Berry phases (4 atoms): 22 s on 8 vCPUs (AMD EPYC).", "LDA single points in our DFT code, with a search for lower electronic states, 2 runs (431 to 432 atoms): 966 to 1,713 s each on 32 vCPUs (AMD EPYC).", "HSE06 relaxation of the unit cell in our DFT code, with starts or steps proposed by the learned potential PET-MAD (4 atoms): 25 s on 8 vCPUs (AMD EPYC).", "HSE06 single points in our DFT code, with a search for lower electronic states, 2 runs (431 to 432 atoms): 416 to 762 s each on one H200."]}